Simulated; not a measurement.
{"formula": "Co3TiO8", "space_group": "P6_3mc", "property": "refractive index and optical absorption", "method": {"name": "r²SCAN+U by independent particles, moved to HSE06's gap, without excitons, local fields, phonons or spin–orbit coupling", "program": "dft", "known_error": "We have no test on magnets, and in our tests on 54 other crystals with direct gaps over 1.2 eV, it missed the refractive index measured below the gap by 3% on average."}, "notes": ["In a magnet one shift for all transitions is crude, and those within an ion's own shell, which colour many such crystals, are missing. Its magnetic order, with its orbitals, has less symmetry than the given structure, and so adds to any difference between polarisations. Domains, or warmth, would average that part out.", "The onsets share the error of HSE06's gap. In our tests on 44 magnetic insulators of 3d metals, HSE06 missed the measured gap, mostly an edge of absorption, by 0.7 eV on average, and was usually too wide.", "The remaining notes are on the crystal's structure and ground state.", "In our tests on oxides, the gap in r²SCAN with a U missed measured ones by 0.5 eV on average, and was about as often too wide as too narrow.", "r²SCAN+U can choose the wrong magnetic order, or give one to a crystal that really has none."], "caution": "Some of these results are doubtful; see the notes after them.", "values": {"refractive_index_at_long_wavelengths": 2.79, "electronic_permittivity": 7.79, "refractive_index_at_589_nm": 3.13, "refractive_index_at_589_nm_by_polarisation": {"across c": 3.19, "along c": 3.0}, "birefringence_at_long_wavelengths": 0.175, "birefringence_at_589_nm": 0.193, "abbe_number": null, "onset_of_direct_absorption_at_1_per_μm_eV": 2.57, "onset_above_band_gap_eV": 0.0, "onset_of_direct_absorption_at_10_per_μm_eV": 2.94, "direct_absorption_at_589_nm_per_μm": 0, "efficiency_of_an_ideal_solar_cell_0.5_μm_thick_by_direct_absorption_percent": 11.1}, "structure": {"cell": {"a": 5.58, "c": 8.843}, "sites": [["Co", "6c", 0.1678, 0.8322, 0], ["Ti", "2b", "1/3", "2/3", 0.2814], ["O", "2a", 0, 0, 0.1084], ["O", "2b", "1/3", "2/3", 0.8891], ["O", "6c", 0.1631, 0.8369, 0.3911], ["O", "6c", 0.4816, 0.5184, 0.1181]], "relaxed_in": "r²SCAN+U (U = 2.3 eV on Co and 1.4 eV on Ti)", "starting_structure": "a calculated one from the Materials Project"}, "ground_state": {"method": "r²SCAN+U", "program": "dft", "energy_above_hull_meV_per_atom": 176, "magnetic_order": "antiferromagnetic"}, "notes_on_the_results": {"notes": ["Every transition is moved up by 1.03 eV, which makes the least direct gap 2.57 eV, as in HSE06. That is also its band gap.", "The transition across r²SCAN+U's least direct gap is forbidden or nearly so: its Kane energy 2|p|²/m is under 0.01 eV. The first transition at that point whose mean Kane energy is 1 eV or more lies 1.05 eV higher.", "The polarisations' onsets lie close together: their spread, from where one reaches 1 per μm to where all do, is 0.01 eV.", "Up to 10 eV, the mean ε₂, smoothed by 0.1 eV, has peaks of 13 at 3.7 eV, 9.0 at 5.4 eV and 5.7 at 7.9 eV.", "The mean index rises by 0.4716 from 656 to 486 nm, for an Abbe number of 4.5, which doesn't count, since the crystal absorbs at or near those wavelengths.", "Sunlight (AM1.5G) offers 5.4 mA/cm² above the band gap of 2.57 eV, of which a film 500 nm thick on a mirror, with no reflection at its front, absorbs 5.3. With only the radiative loss of a perfect absorber with that gap, a film's efficiency would be 11.1%.", "The order of its spins splits polarisations that the given structure makes alike, so the spread of the onsets is unsure, and the birefringence may owe something to that order.", "The remaining notes are on the crystal's structure and ground state.", "Learned potentials relaxed some other structures of this formula and put them higher, and DFT didn't calculate them, so one may still be lower."]}, "run_times": {"this_property": ["HSE06 single point with band energies (48 atoms, 16 k-points, bands at 3 k-points, spin-polarised): 3.2 min on 32 vCPUs (AMD EPYC).", "r²SCAN+U single point with independent-particle optics (48 atoms, 120 k-points, 418 bands, k·p interpolation between the k-points, spin-polarised): 7.5 min on 16 vCPUs (AMD EPYC).", "r²SCAN+U single point with independent-particle optics (48 atoms, 120 k-points, 1 k-point for the optics, 143 empty bands, spin-polarised): 15 min on 16 vCPUs (AMD EPYC).", "Together these used 7.6 vCPU-hours."]}}